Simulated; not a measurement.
{"formula": "Zr3Zn", "space_group": "Pm-3n", "property": "relaxed structure and formation energy", "method": {"name": "r²SCAN", "program": "dft", "known_error": "On alloys and other crystals with few anions or none in our tests, it missed measured formation enthalpies by 0.05 eV per atom and volumes by 1.5% on average. Its competing phases and elements may have used any of our builds. Put on one zero, their energies agreed within 0.13 meV per atom in nine of ten, but about one magnetic run in fifty ended in another state."}, "notes": ["A learned potential took the relaxation's first steps, and DFT finished it. No distortion of lower symmetry was looked for, except any that an order of spins or orbitals brings, so the crystal may be unstable against one.", "The hull is built from a list of measured and predicted phases of these elements, in the same method. Most of those were relaxed by a learned potential and then loosely by DFT, which in a few left the potential's cell as it was.", "In our tests the cohesive energies of 22 transition metals missed by 0.4 eV per atom on average, and a compound carries its elements' errors in proportion.", "The states at the Fermi level are averaged over about 0.1 eV.", "The formation energy is relative to ω-Zr (lower in r²SCAN than its usual form) and hcp Zn."], "values": {"formation_energy_eV_per_atom": -0.124, "energy_above_hull_meV_per_atom": 37, "cohesive_energy_eV_per_atom": 4.76, "band_gap_eV": 0.0, "states_at_fermi_level_per_eV_per_atom": 0.93, "unenhanced_sommerfeld_coefficient_mJ_per_K2_per_mol_of_atoms": 2.18, "density_g_per_cm3": 6.82, "volume_Å3_per_atom": 20.63, "magnetic_order": "none", "dimensions_of_bonding": 3, "is_polar": false, "nearest_neighbours_Å": {"Zr–Zr": 2.74, "Zr–Zn": 3.07}, "neighbours": {"Zr": "10 Zr (2 at 2.74 and 8 at 3.36 Å) and 4 Zn at 3.07 Å", "Zn": "12 Zr at 3.07 Å [icosahedron]"}, "lowest_mixture_of_other_formulas": [{"formula": "ZrZn", "space_group": "Pm-3m", "share_of_atoms": 0.5, "formation_energy_eV_per_atom": -0.322, "structure_is_from": "the Materials Project"}, {"formula": "Zr", "share_of_atoms": 0.5}], "energy_above_that_mixture_meV_per_atom": 37}, "structure": {"cell": {"a": 5.485}, "sites": [["Zr", "6c", 0.25, 0, 0.5], ["Zn", "2a", 0, 0, 0]], "relaxed_in": "r²SCAN", "before_relaxation": {"source": "a calculated one from the Alexandria database", "space_group": "Pm-3n", "cell": {"a": 5.499}, "sites": [["Zr", "6c", 0.25, 0, 0.5], ["Zn", "2a", 0, 0, 0]]}}, "notes_on_the_results": {"notes": ["Another structure of this formula, one built by analogy with a form of MgZr₃, in space group Pm-3m, lies 2 meV per atom below the crystal, which counts as a tie, and has nearly the same volume.", "The relaxed crystal is itself among the listed phases, one built by analogy with a form of Zr₃Hg.", "No lower state came from starting with parallel or opposed spins."]}, "run_times": {"relaxation_and_ground_state": ["The learned potential PET-MAD, first guess at the structure, which DFT may not use (8 atoms): 20 s on 4 vCPUs (AMD EPYC).", "r²SCAN single point, 12 runs: from 5 s (8 atoms, 256 k-points, light settings) to 32 s (16 atoms, 128 k-points, spin-polarised, light settings) on 4 vCPUs (AMD EPYC), summing to 3.5 min.", "r²SCAN single point, 4 runs (16 atoms, 128 k-points, spin-polarised, light settings): 8 to 12 s each on 16 vCPUs (AMD EPYC), summing to 41 s.", "r²SCAN relaxation (8 atoms, 256 k-points, 4 steps): 9 s on 4 vCPUs (AMD EPYC).", "r²SCAN single point with band energies (8 atoms, 256 k-points, bands at 68 k-points): 11 s on 4 vCPUs (AMD EPYC).", "Together these used 28 vCPU-minutes."]}}